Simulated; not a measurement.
{"formula": "SrAg2SiSe3S", "space_group": "P1", "property": "band gap under pressure", "method": {"name": "r²SCAN+rVV10, from cells of slightly less and more volume with the shape and atoms relaxed, at 0 K", "program": "dft", "known_error": "In our tests of r²SCAN on nine mostly stiff crystals without moments, the gap's dE/d ln V was on average 1.0 eV from the measured one and its dE/dP 7 meV per GPa, though a soft crystal's error per GPa can be many times that."}, "notes": ["The remaining notes are on the crystal's structure and ground state.", "r²SCAN+rVV10 puts Cu's and Ag's filled d levels too high, so such a compound's gap is typically 0.6 to 1.1 eV too narrow, and can close."], "values": {"gap_slope_with_pressure_meV_per_GPa": -29.8, "gap_slope_with_log_volume_eV": 1.33, "least_direct_gap_slope_with_log_volume_eV": 1.96, "hydrostatic_bulk_modulus_GPa": 44.7}, "structure": {"cell": {"a": 6.233, "b": 6.305, "c": 6.322, "alpha": 104, "beta": 111.96, "gamma": 112.37}, "sites": [["Ag", "1a", 0, 0, 0], ["Ag", "1a", -0.0006, 0.4004, 0.3718], ["Sr", "1a", 0.4974, 0.1866, 0.6751], ["Si", "1a", 0.511, 0.6871, 0.1769], ["Se", "1a", 0.1223, 0.3383, 0.8258], ["Se", "1a", 0.4977, 0.0355, 0.1466], ["Se", "1a", 0.5112, 0.6632, 0.5309], ["S", "1a", 0.8655, 0.7065, 0.1944]], "relaxed_in": "r²SCAN+rVV10", "starting_structure": "a calculated one from the Open Quantum Materials Database"}, "ground_state": {"method": "r²SCAN+rVV10", "program": "dft", "energy_above_hull_meV_per_atom": 17, "band_gap_eV": 0.65, "magnetic_order": "none"}, "notes_on_the_results": {"notes": ["With 2% less and more volume (steps of 0.02 in ln V), and the shape and atoms relaxed, the pressure changes by +0.95 and −0.84 GPa, which is a bulk modulus of 44.7 GPa. Each 1% of volume changes a by 0.34%, b by 0.31% and c by 0.32%, and the angles too.", "The r²SCAN+rVV10 gap changes by −26 meV when squeezed and by +27 meV when stretched, so dE/d ln V is 1.33 eV and dE/dP is −29.8 meV per GPa.", "The least direct gap changes by −38 meV when squeezed and by +40 meV when stretched, so its dE/d ln V is 1.96 eV and its dE/dP is −43.9 meV per GPa."]}, "run_times": {"this_property": ["r²SCAN+rVV10 relaxation in a fixed cell, 11 runs (8 atoms, 6×6×6 k-mesh): from 35 s (4 steps) to 50 s (3 steps) on 16 vCPUs (AMD EPYC), summing to 7.8 min.", "r²SCAN+rVV10 single point with band energies, 3 runs (8 atoms, 5×5×5 k-mesh): from 16 s to 21 s (both of those: bands at 119 k-points) on 16 vCPUs (AMD EPYC), summing to 53 s.", "Together these used 2.3 vCPU-hours."]}}